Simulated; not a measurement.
{"material": "amorphous Hf₆₄Zr₃₆ oxide", "family": "amorphous high-κ oxides", "design": {"base": "Hf", "second": "Zr", "second_percent": 36, "third": null, "third_percent": 0, "fourth": null, "fourth_percent": 0, "nitrogen": 0}, "nominal_atomic_percent": {"Hf": 21.33, "O": 66.67, "Zr": 12.0}, "method": "One cell of this glass, which learned potentials quenched from the melt and DFT then relaxed. One cell's values scatter about the glass's. Springs kept the hot anions from pairing. So fast a quench leaves more disorder than a real glass has, and the composition may really crystallise or unmix. VASP then calculated the cells in r²SCAN+rVV10 at one k-point, without spin. A cell counts as relaxed if no force is over 0.15 eV/Å. A learned potential proposes how the ions follow a strain or a field, and directions in which it slides are pinned. That can leave one cell's modulus a fifth too high. The moduli are Voigt's averages, an upper bound. Neighbours are counted within 1.32 times the cation's usual distance to its three nearest anions, and their means are over the cations. The mean bond length averages each kind of bond's median. The formation energy is from the elements' crystals and molecules, whose runs had their own cutoff and k-meshes, with no correction. The electrons' responses are plain r²SCAN's. The spectrum is of independent electrons on a finer mesh, with the empty bands raised by HSE06's shift. Tauc's line is fitted where α is 30,000 to 200,000 per cm, and no gap is given where it ends well below the cells' lowest transitions. The index is at 633 nm, from ε∞ in a finite field, with that spectrum's dispersion.", "check_against_measurements": {"summary": "Against measurements on dense films and bulk glasses of oxides and oxynitrides, this method's mean error, and its root-mean-square error in a change, were: density 1% low and 5% (45 cases); Young's modulus 18% low and 21% (29 cases); index 1% high and 3% (34 cases); dielectric constant κ 3% low and 37% (76 cases); Tauc gap 13% low and 23% (31 cases, and 1 with no value). Over amorphous materials of all sorts, they were 1% high and 2% for 50 bond lengths, and 1% high and 13% for 53 coordination numbers. No formation energy or thermal conductivity was compared.", "properties": {"density": {"bar": "met", "least_change_taken_as_resolved": "12%"}, "Young's modulus": {"bar": "missed, with an error in a change of 21% (23% among films), against a bar of 11% and 64% for predicting no change", "least_change_taken_as_resolved": "26%"}, "refractive index": {"bar": "missed, with an error in a change of 4.1% among films, against a bar of 3.5% and 19% for predicting no change", "least_change_taken_as_resolved": "7%"}, "dielectric constant κ": {"bar": "missed, with an error in a change of 37% (45% among films), against a bar of 15% and 90% for predicting no change", "least_change_taken_as_resolved": "57%"}, "Tauc gap": {"bar": "missed, with an error in a change of 23%, against a bar of 9% and 39% for predicting no change", "least_change_taken_as_resolved": "26%"}, "mean bond length": {"bar": "missed, with an error in a change of 2.7% among films, against a bar of 2% and 22% for predicting no change", "least_change_taken_as_resolved": "4%"}, "mean coordination number": {"bar": "missed, with an error in a change of 13% (15% among films), against a bar of 10% and 69% for predicting no change", "least_change_taken_as_resolved": "17%"}}}, "known_limit": "In the comparison with measurements, five of nine films with much La or Zr had a calculated κ of 1.6 to 1.8 times the measured one, though two of LaLuO₃ had a third too little. So a rise in κ that comes from adding either may not be real.", "atoms_in_the_cell": {"Hf": 21, "O": 66, "Zr": 12}, "density_g_per_cm3": 8.122, "youngs_modulus_gpa": 153.174, "mean_coordination": 6.636, "mean_bond_length_angstrom": 2.133, "formation_energy_ev_per_atom": -3.702, "bulk_modulus_gpa": 136.649, "shear_modulus_gpa": 58.322, "failures": [], "structure_from_the_learned_potential": {"cubic_cell_side_angstrom": 10.722, "positions_angstrom": {"Hf": [[0.759, 10.177, 1.013], [3.664, 3.798, 2.82], [0.378, 2.167, 2.191], [8.93, 0.475, 3.743], [1.134, 5.944, 4.074], [4.772, 6.909, 8.112], [3.875, 8.899, 4.942], [9.034, 7.641, 2.339], [5.953, 6.465, 2.49], [9.885, 4.327, 10.282], [4.983, 4.73, 10.501], [3.948, 1.593, 0.026], [3.829, 8.399, 0.621], [1.961, 5.011, 7.674], [0.442, 7.881, 9.882], [9.103, 9.601, 7.1], [0.92, 1.692, 8.266], [4.559, 4.658, 5.676], [9.025, 3.583, 4.581], [7.152, 2.751, 1.865], [5.89, 9.907, 7.978]], "O": [[0.946, 6.694, 8.367], [8.342, 3.499, 0.439], [1.2, 4.363, 9.425], [3.337, 3.613, 7.016], [10.167, 0.941, 0.62], [4.506, 8.427, 9.445], [10.125, 4.99, 3.681], [7.092, 3.483, 3.836], [4.85, 5.184, 3.721], [10.165, 2.594, 9.301], [8.131, 1.659, 5.274], [8.239, 9.449, 2.743], [4.322, 2.669, 4.64], [0.13, 0.008, 3.001], [5.532, 8.366, 1.807], [10.65, 7.656, 3.559], [8.731, 4.673, 6.304], [2.275, 7.714, 4.638], [2.441, 1.185, 6.811], [10.595, 6.135, 0.253], [4.684, 2.078, 2.029], [8.882, 5.531, 8.803], [9.09, 2.313, 2.704], [2.191, 5.334, 2.439], [5.985, 4.439, 1.521], [5.86, 3.278, 6.611], [6.252, 5.694, 9.206], [5.334, 0.657, 6.59], [5.025, 2.974, 9.537], [9.379, 8.118, 8.748], [4.814, 0.463, 9.124], [2.503, 9.376, 2.014], [7.697, 6.669, 1.077], [0.056, 2.372, 4.472], [0.818, 3.239, 6.978], [0.711, 5.676, 6.076], [9.734, 10.27, 5.297], [3.349, 3.756, 0.708], [4.686, 8.592, 6.731], [0.469, 3.757, 1.1], [2.239, 2.253, 3.232], [6.698, 7.94, 8.125], [4.872, 10.486, 3.966], [0.238, 8.568, 6.584], [6.048, 5.931, 6.52], [2.113, 1.104, 1.093], [8.721, 7.597, 6.137], [7.707, 2.692, 8.584], [7.344, 9.126, 10.659], [4.522, 10.504, 0.953], [2.623, 1.847, 9.277], [10.13, 8.626, 0.86], [5.222, 7.654, 4.212], [10.179, 0.317, 8.134], [6.967, 0.903, 3.06], [2.129, 7.339, 0.218], [3.506, 6.116, 6.728], [7.159, 9.585, 6.099], [7.12, 1.137, 0.467], [2.383, 10.379, 4.582], [2.538, 4.43, 4.709], [1.334, 9.653, 9.924], [7.6, 6.921, 3.702], [3.526, 5.594, 9.252], [7.721, 10.59, 8.427], [4.418, 6.382, 0.965]], "Zr": [[1.928, 5.32, 0.391], [6.576, 10.118, 1.503], [6.103, 1.589, 4.888], [3.334, 0.418, 2.798], [0.707, 9.185, 4.74], [4.273, 1.944, 7.752], [7.733, 7.388, 9.802], [9.97, 6.5, 7.151], [8.63, 1.278, 9.677], [6.813, 7.667, 5.562], [1.941, 2.528, 5.363], [7.317, 4.339, 7.71]]}}, "structure_relaxed_by_dft": {"cubic_cell_side_angstrom": 10.644, "positions_angstrom": {"Hf": [[0.658, 9.99, 1.125], [3.731, 3.764, 2.791], [0.359, 2.112, 2.234], [8.711, 0.272, 3.812], [1.161, 5.934, 4.04], [4.779, 6.844, 7.978], [3.823, 8.822, 4.988], [9.175, 6.962, 2.205], [5.853, 6.47, 2.433], [9.61, 4.199, 10.112], [4.936, 4.713, 10.394], [3.812, 1.575, 0.089], [3.644, 8.334, 0.601], [1.956, 4.974, 7.608], [0.443, 7.742, 9.856], [9.079, 9.6, 6.953], [0.957, 1.587, 8.169], [4.6, 4.616, 5.623], [8.937, 3.621, 4.455], [7.014, 2.69, 1.914], [5.803, 9.782, 8.285]], "O": [[1.013, 6.747, 8.219], [8.23, 3.72, 0.747], [0.979, 4.504, 9.307], [3.344, 3.583, 6.952], [9.997, 0.775, 0.629], [4.442, 8.314, 9.354], [9.862, 5.268, 3.375], [7.056, 3.571, 3.765], [4.808, 5.214, 3.72], [10.251, 2.422, 9.391], [8.102, 1.775, 5.271], [8.155, 9.334, 2.584], [4.391, 2.632, 4.631], [0.075, 0.002, 3.044], [5.386, 8.344, 1.758], [0.013, 7.673, 3.411], [8.712, 4.669, 6.2], [2.25, 7.618, 4.614], [2.503, 1.142, 6.783], [10.216, 6.048, 0.401], [4.67, 2.027, 2.004], [8.82, 5.595, 8.685], [8.995, 2.123, 2.766], [2.145, 5.185, 2.457], [5.74, 4.355, 1.582], [5.877, 3.207, 6.665], [6.224, 5.676, 9.107], [5.389, 0.567, 6.749], [5.035, 2.908, 9.524], [9.357, 8.123, 8.671], [4.609, 0.43, 9.195], [2.422, 9.235, 2.134], [7.478, 6.686, 0.979], [0.19, 2.774, 4.302], [0.831, 3.162, 6.939], [0.693, 5.576, 5.974], [9.949, 10.519, 5.393], [3.295, 3.677, 0.683], [4.782, 8.601, 6.706], [0.364, 3.649, 1.049], [2.299, 2.2, 3.217], [6.722, 7.909, 7.941], [4.82, 10.391, 4.078], [0.208, 8.465, 6.441], [6.062, 5.905, 6.412], [1.997, 1.042, 1.129], [8.628, 7.607, 6.1], [7.959, 2.963, 8.823], [6.957, 9.173, 10.241], [4.387, 10.413, 1.003], [2.568, 1.997, 9.213], [9.975, 8.473, 0.831], [5.152, 7.637, 4.145], [10.168, 0.162, 8.226], [6.812, 0.874, 3.09], [2.011, 7.079, 0.327], [3.5, 6.1, 6.618], [7.422, 9.746, 5.403], [7.144, 1.115, 0.463], [2.374, 10.316, 4.611], [2.605, 4.413, 4.696], [1.555, 9.387, 10.063], [7.553, 6.836, 3.605], [3.503, 5.482, 9.112], [7.658, 10.614, 8.171], [4.349, 6.347, 0.914]], "Zr": [[1.804, 5.075, 0.43], [6.581, 9.981, 1.48], [6.104, 1.435, 5.029], [3.352, 0.378, 2.815], [0.713, 9.168, 4.618], [4.266, 1.94, 7.765], [7.696, 7.363, 9.668], [9.944, 6.531, 7.061], [8.665, 1.131, 9.627], [6.813, 7.749, 5.358], [2.02, 2.538, 5.319], [7.323, 4.358, 7.618]]}}, "run_times": ["melt and quench on the learned potential PET-MAD-S 1.6, 6 runs (99 to 102 atoms): 6,183 to 7,429 s each on 4 vCPUs (AMD EPYC).", "r²SCAN+rVV10 relaxation in VASP, 6 runs (99 to 102 atoms): 287 to 1,202 s each on 16 vCPUs (AMD EPYC, Intel Xeon).", "r²SCAN response to a field in VASP, 4 runs (99 to 102 atoms): 1,475 to 4,545 s each on 16 vCPUs (AMD EPYC).", "r²SCAN+rVV10 force constants in VASP, 4 runs (99 to 102 atoms): 515 to 821 s each on 16 vCPUs (AMD EPYC, Intel Xeon).", "r²SCAN+rVV10 elastic constants in VASP, 6 runs (99 to 102 atoms): 889 to 1,185 s each on 16 vCPUs (AMD EPYC, Intel Xeon).", "HSE06 levels in VASP, 4 runs (99 to 102 atoms): 216 to 321 s each on 16 vCPUs (AMD EPYC).", "r²SCAN optical spectrum in VASP, 4 runs (99 to 102 atoms): 567 to 594 s each on 16 vCPUs (AMD EPYC, Intel Xeon)."]}